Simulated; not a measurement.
{"formula": "Ba8Pt5", "space_group": "Amm2", "property": "surface energy and work function", "of": {"face": "(0 3 1)", "terminations": ["half a plane of Ba, with Pt at 0.11 Å and Ba at 1.60 Å beneath it as cut", "half a plane of Ba, with Ba at 0.25 Å and Ba at 1.02 Å beneath it as cut"]}, "method": {"name": "r²SCAN on a slab", "program": "dft", "known_error": "In our r²SCAN tests, work functions were 0.2 eV too low on average and up to 0.7 (37 faces of 16 crystals), and five elements' mean surface energies within 21% of measurement; compounds' are untested."}, "notes": ["The surface stress is rough: in our test on one face of a metal, it went from 0.8 to 1.9 N/m with the mesh and the thickness.", "The cut leaves half of one plane on each side, and a face that ends in a whole plane can have very different values.", "The cut breaks 13.3 Ba–Pt (3.18 to 3.76 Å) and 7.6 Ba–Ba (3.69 to 4.04 Å) bonds per nm², for the two new faces together.", "The slab's two sides differ, so its energy and stress are their means, and any pair of numbers is in the order of the terminations.", "The slab is bare and stoichiometric. A learned potential (PET-OMat) chose its cut and starting positions, from which r²SCAN relaxed it, with its middle held. A reconstruction may have been missed, and no other thickness was tried.", "The values leave out spin–orbit coupling."], "caution": "Some of these results are doubtful; see the notes after them.", "values": {"mean_surface_energy_J_per_m2": 0.48, "work_function_eV": [2.3, 2.41], "mean_tensile_surface_stress_averaged_over_directions_N_per_m": 0.1, "outer_atoms_move_out_from_slab_middle_A": [{"Ba": -0.11}, {"Ba": -0.13}]}, "structure": {"cell": {"a": 4.497, "b": 23.111, "c": 8.771}, "sites": [["Ba", "2a", 0, 0, 0], ["Ba", "2b", 0.5, 0, 0.3779], ["Ba", "4d", 0, 0.1037, 0.6459], ["Ba", "4d", 0, 0.2269, 0.3784], ["Ba", "4e", 0.5, 0.1484, 0.0665], ["Pt", "2b", 0.5, 0, 0.7433], ["Pt", "4d", 0, 0.0936, 0.2654], ["Pt", "4e", 0.5, 0.2141, 0.674]], "relaxed_in": "r²SCAN", "starting_structure": "a calculated one from the Open Quantum Materials Database", "slab": {"atoms": 52, "thickness_A": 11.6, "surface_cell": {"a": 4.5, "b": 35.02, "gamma": 90.0}}}, "ground_state": {"method": "r²SCAN", "program": "dft", "energy_above_hull_meV_per_atom": 47, "magnetic_order": "none"}, "notes_on_the_results": {"notes": ["Relaxing forms new Pt–Pt bonds of 2.90 Å.", "It moves Pt atoms by up to 2.7 Å, so the values are of a face that has rearranged, and may no longer end as it was cut.", "Another cut of this face gives 0.44 J/m², as the mean of its two sides."]}, "run_times": {"this_property": ["The learned potential PET-OMat, first guess at the structure, which DFT may not use (13 atoms): 8 s on 4 vCPUs (AMD EPYC).", "The learned potential PET-OMat, screening and relaxations of candidate slabs, 3 runs (at most 112 atoms): from 43 s (1 face) to 6.4 min (14 faces) on 16 vCPUs, summing to 8.2 min.", "r²SCAN relaxation in a fixed cell, 4 runs (cell with vacuum, 5 steps): from 42 s (13 atoms, 45 k-points) to 10 min (52 atoms, 18 k-points) on 16 vCPUs (Intel Xeon), summing to 15 min.", "r²SCAN single point, 8 runs: from 47 s (13 atoms, 624 k-points) to 6.0 min (52 atoms, 26 k-points, cell with vacuum) on 16 vCPUs (Intel Xeon), summing to 18 min.", "Together these used 11 vCPU-hours.", "These runs were for 4 cuts of its faces together."]}}